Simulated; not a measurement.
{"formula": "PbVO2(SeO3)F", "space_group": "Pbca", "property": "the gap in a hybrid whose exact exchange follows the crystal's screening at every distance", "method": {"name": "a range-separated dielectric-dependent hybrid, starting from the crystal as relaxed in r²SCAN", "program": "dft", "run_in": "DD-RSH-CAM with spin–orbit coupling", "in_general": "DD-RSH-CAM (Chen et al., 2018, Phys. Rev. Materials 2, 073803) has full exact exchange at short range, and at long range a share 1/ε∞, by r²SCAN. Elements beyond Ni bring spin–orbit coupling, except beside some lanthanides. Zero-point motion is omitted. On 37 semiconductors without O or Cu, at measured cells, its mean error was 0.16 eV, and plain HSE06's 0.22. Many oxides' gaps are 0.5 to 1 eV too wide. The DFT code gives the permittivity, the screening and the levels. Our own scripts fit the range, and find the band edges, taking levels between the k-mesh's points from a like hybrid of shorter range.", "caveats": ["Where a band edge is made of d levels whose shell isn't full, DD-RSH-CAM's gap can be far too wide: by 1 to 3 eV in the monoxides from MnO to NiO (Liu et al., 2020, J. Phys.: Condens. Matter 32, 015502). In our tests it is 0.7 eV too wide in TiO₂, whose shell is empty, and in LiCoO₂, whose cobalt has no moment, it is 6.5 eV where HSE06 gives 4.2."]}, "notes": ["The DFT code calculated the crystal as relaxed in r²SCAN, with no atom moved, and made its orbitals self-consistent in the dielectric-dependent hybrid DD-RSH-CAM. Here its share of exact exchange falls from 100% at short range to 24.5% at long range, and the rest is PBE's. The share is half way down when two electrons are 0.36 Å apart.", "Where a band edge is made of d levels whose shell isn't full, DD-RSH-CAM's gap can be far too wide: by 1 to 3 eV in the monoxides from MnO to NiO (Liu et al., 2020, J. Phys.: Condens. Matter 32, 015502). In our tests it is 0.7 eV too wide in TiO₂, whose shell is empty, and in LiCoO₂, whose cobalt has no moment, it is 6.5 eV where HSE06 gives 4.2."], "values": {"band_gap_by_DD-RSH-CAM_in_eV": 5.28, "excess_of_the_least_direct_gap_over_the_band_gap_by_DD-RSH-CAM_in_eV": 0, "electronic_permittivity_by_r²SCAN": 4.08, "inverse_range_of_the_screening_in_Å⁻¹": 1.31}, "structure": {"cell": {"a": 8.159, "b": 12.974, "c": 9.848}, "sites": [["Pb", "8c", 0.1463, 0.1744, 0.2387], ["V", "8c", 0.0821, 0.5969, 0.9492], ["Se", "8c", 0.1733, 0.5884, 0.5517], ["O", "8c", 0.0463, 0.016, 0.3732], ["O", "8c", 0.1323, 0.6074, 0.3873], ["O", "8c", 0.139, 0.1515, 0.5669], ["O", "8c", 0.1766, 0.6676, 0.8386], ["O", "8c", 0.2313, 0.0409, 0.055], ["F", "8c", 0.0974, 0.7011, 0.0999]], "relaxed_in": "r²SCAN", "starting_structure": "a measured one from the Crystallography Open Database"}, "notes_on_the_results": {"notes": ["The share at long range is the inverse of the electronic permittivity, which by perturbation theory in r²SCAN is 4.08, the mean of the principal values 3.84, 4.04 and 4.37.", "The inverse range, μ = 1.31 Å⁻¹, is fitted to the screening, as calculated at 2392 wavevectors in the random-phase approximation on r²SCAN's bands.", "Band gap in DD-RSH-CAM, with spin–orbit coupling: 5.28 eV, direct, at Γ. Without the coupling the band gap is 5.34 eV."]}, "run_times": {"this_calculation": ["r²SCAN DFPT permittivity and Born charges with their ground state (72 atoms, 12 k-points, further k-points of its own for the field's response): 96 s on 16 vCPUs (Intel Xeon).", "RPA@r²SCAN dielectric matrix at one q-point with its ground state (72 atoms, 1 k-point, 4,349 empty bands, 100 eV screening cutoff): 8.9 min on 16 vCPUs (Intel Xeon).", "DD-RSH-CAM single point (72 atoms, 4 k-points): 6.1 min on 32 vCPUs (AMD EPYC).", "DD-RSH-CAM's screened stand-in single point with band energies (72 atoms, 4 k-points, bands at 7 k-points): 8.8 min on 32 vCPUs (AMD EPYC).", "r²SCAN+SOC single point with band energies (72 atoms, 8 k-points, with a search for the band edges over many further k-points): 2.2 min on 16 vCPUs (Intel Xeon).", "DD-RSH-CAM+SOC single point (72 atoms, 4 k-points): 15 h on 8 vCPUs (Intel Xeon).", "Together these used 133 vCPU-hours."]}}